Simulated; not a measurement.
{"formula": "In2Sn2Se5", "space_group": "C2/m", "property": "orbital make-up of the electronic states", "method": {"name": "r²SCAN+rVV10, with Löwdin's projections of the states", "program": "our DFT code", "known_error": "In our tests on 61 crystals, our DFT code and VASP agreed within 0.05 eV on a centre and 1 point on a share nine times in ten, but another choice of orbitals often changes a share by 10 to 60% of itself, and typically moves a centre by 0.1 eV, or by 0.3 for an early metal's d and 0.7 for a metal's p."}, "notes": ["Our DFT code projects the states on free atoms' orbitals, made orthogonal by Löwdin's method, and our own script averages over energy, so counts and shares are approximate.", "A shell's centre is the mean energy of the middle 80% of its filled states, over all its element's atoms, and its marks are the means around their 10% and 90% points. Its count includes its share of the bonds, so a formally empty shell has one too.", "Energies are from the valence-band top, and states are counted down to −17 eV. A shell may have gaps between its marks, so its centre is a mean and needn't be a level. Weight in a distant band can pull a mark far out, and the centre too.", "The shares of the highest filled and the lowest empty state are means over any states that are degenerate with them. Those within 0.3 eV can differ, since a flatter band nearby can outweigh that state.", "The rest of the states lies in shells that aren't named, such as most elements' outer s, or in no orbital, as between the atoms.", "These states are calculated without spin–orbit coupling, which would split In 5p, Se 4p and Sn 5p."], "caution": "The crystal's structure or ground state is in some doubt; see the notes after the results.", "values": {"filled_shells": {"In 5s": {"electrons_per_atom": 1.0, "centre_eV": -7.1, "lower_mark_eV": -13.7, "upper_mark_eV": -4.5}, "In 5p": {"electrons_per_atom": 1.6, "centre_eV": null, "lower_mark_eV": null, "upper_mark_eV": -2.6}, "Sn 5s": {"electrons_per_atom": 1.8, "centre_eV": -6.37, "lower_mark_eV": -9.0, "upper_mark_eV": -1.1}, "Sn 5p": {"electrons_per_atom": 1.8, "centre_eV": null, "lower_mark_eV": null, "upper_mark_eV": -1.9}, "Se 4p": {"electrons_per_atom": 4.5, "centre_eV": -3.3, "lower_mark_eV": -6.4, "upper_mark_eV": -1.6}}, "shares_within_0.3_eV_of_the_valence_band_top_percent": {"Se 4p": 60, "Sn 5s": 25, "Sn 5p": 7, "In 5s": 3, "In 5p": 2, "the rest": 4}, "shares_within_0.3_eV_of_the_conduction_band_bottom_percent": {"Se 4p": 36, "In 5s": 34, "Sn 5p": 12, "In 5p": 6, "Sn 5s": 2, "the rest": 10}, "shares_of_the_highest_filled_state_percent": {"Se 4p": 65, "Sn 5s": 29, "In 5p": 2, "Sn 5p": 1, "the rest": 3}, "shares_of_the_lowest_empty_state_percent": {"In 5s": 37, "Se 4p": 28, "Sn 5p": 16, "In 5p": 3, "the rest": 17}}, "structure": {"cell": {"a": 18.473, "b": 4.16, "c": 6.776, "beta": 95.72}, "sites": [["In", "4i", 0.1352, 0, 0.8909], ["Sn", "4i", 0.4403, 0, 0.6651], ["Se", "2a", 0, 0, 0], ["Se", "4i", 0.1454, 0, 0.5214], ["Se", "4i", 0.3218, 0, 0.8949]], "relaxed_in": "r²SCAN+rVV10", "starting_structure": "a calculated one from the Alexandria database"}, "ground_state": {"method": "r²SCAN+rVV10", "program": "our DFT code", "energy_above_hull_meV_per_atom": 63, "magnetic_order": "none"}, "notes_on_the_results": {"notes": ["Part of In 5p lies far down, among the s bands, which pull its lower mark down to −13.8 eV, and can pull its centre too, which comes out at −6.50 eV, so neither is given as a value.", "Part of Sn 5p lies far down, among the s bands, which pull its lower mark down to −11.6 eV, and can pull its centre too, which comes out at −4.15 eV, so neither is given as a value.", "The remaining notes are on the crystal's structure and ground state.", "In r²SCAN+rVV10, a gap as narrow as this crystal's is often half the real one, or less."]}, "run_times": {"this_property": ["Our DFT code, r²SCAN+rVV10 single point with density of states (9 atoms, 486 k-points, 1,764-point k-mesh for the density of states): 65 s on 16 vCPUs (AMD EPYC)."]}}